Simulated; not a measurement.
{"formula": "K2MnTe2", "space_group": "Ibam", "property": "phonon spectrum", "method": {"name": "harmonic phonons by finite displacements in r²SCAN+rVV10", "program": "The DFT code for the forces and phonopy 4.13 for the interpolation, with our own scripts for the force constants and sums", "known_error": "In our tests of r²SCAN on magnetic insulators, mostly with a U, the highest optical frequency at Γ, without any longitudinal shift, was typically 1% from the measured one and at worst 35% (17 crystals), and the entropy, which lacks the spins' part, up to 22% too low (4)."}, "notes": ["The force constants are from frozen waves at 5 distinct wavevectors, on a superlattice that is at least 13 Å across.", "The LO–TO splitting is from Born charges and ε∞ found by perturbation theory with PBEsol+U, on the crystal as relaxed in PBEsol+U, with a U of 3.9 eV on Mn, so the longitudinal modes and the highest frequency are less sure than the rest.", "The optical frequencies at Γ are without the shift of the longitudinal modes.", "The sums over the modes are given whether or not the crystal survives to each temperature, and leave out anharmonicity, thermal expansion and the spins' part.", "An instability between the calculated wavevectors could be missed, as could a weak one to a uniform strain.", "The Debye temperature is that of a Debye spectrum with the same mean frequency, and can lie far from the usual one, which rests on the sound waves.", "The dispersion's lines are in the reciprocal axes of the conventional cell, and run from Γ up to the wave that doubles the primitive cell. A point with * is interpolated, which is least sure for the lowest branches, and can make a real mode imaginary. At ζ = 0 the longitudinal modes have their shift for that direction.", "Wavevectors q are in the reciprocal axes of the conventional cell. After ≡ comes the shortest equivalent one.", "The values leave out spin–orbit coupling.", "The remaining notes are on the crystal's structure and ground state.", "Without a U, the gap in r²SCAN+rVV10 of a compound with moments on an open d shell can be several times too narrow.", "With spin–orbit coupling a gap in r²SCAN+rVV10 is usually too narrow, so it needn't be nearer the real one than the gap without.", "r²SCAN+rVV10 can choose the wrong magnetic order, or give one to a crystal that really has none."], "values": {"has_imaginary_modes": false, "highest_frequency_cm-1": 207, "optical_frequencies_at_gamma_cm-1": [46, 56, 66, 66, 67, 72, 75, 89, 94, 94, 101, 101, 101, 106, 114, 115, 118, 119, 124, 126, 135, 168, 168, 177, 195, 198, 201], "highest_longitudinal_frequency_at_gamma_cm-1": 207, "frequencies_at_zone_boundary_cm-1": {"q = (0, 0, 1) ≡ (0, 1, 0)": [18, 19, 24, 50, 58, 64, 66, 66, 67, 84, 92, 96, 96, 98, 99, 102, 108, 111, 114, 116, 121, 123, 129, 142, 168, 168, 178, 198, 201, 206], "q = (1/2, 1/2, 0)": [29, 33, 33, 50, 52, 52, 66, 69, 73, 74, 84, 91, 98, 99, 101, 104, 112, 116, 119, 119, 122, 123, 123, 145, 168, 169, 178, 197, 203, 205], "q = (0, 1/2, 1/2)": [37, 37, 49, 49, 55, 55, 67, 67, 81, 81, 86, 86, 94, 94, 105, 105, 109, 109, 116, 116, 120, 120, 133, 133, 172, 172, 194, 194, 200, 200], "q = (1/2, 0, 1/2)": [39, 39, 46, 46, 53, 53, 63, 63, 78, 78, 91, 91, 95, 95, 106, 106, 109, 109, 115, 115, 124, 124, 136, 136, 172, 172, 194, 194, 199, 199]}, "dispersion_cm-1": {"(ζ, 0, 0)": {"ζ = 0": [0, 0, 0, 46, 56, 66, 66, 67, 72, 75, 94, 94, 97, 101, 101, 101, 106, 114, 115, 118, 124, 126, 135, 139, 168, 168, 177, 198, 201, 203], "ζ = 1/2*": [28, 29, 38, 46, 52, 56, 64, 66, 73, 76, 84, 94, 98, 98, 101, 104, 111, 116, 120, 120, 121, 123, 123, 145, 168, 169, 178, 198, 202, 205], "ζ = 1": [18, 19, 24, 50, 58, 64, 66, 66, 67, 84, 92, 96, 96, 98, 99, 102, 108, 111, 114, 116, 121, 123, 129, 142, 168, 168, 178, 198, 201, 206]}, "(0, ζ, 0)": {"ζ = 0": [0, 0, 0, 46, 56, 66, 66, 67, 72, 75, 89, 94, 98, 101, 101, 101, 106, 114, 115, 118, 119, 126, 135, 142, 168, 168, 177, 195, 201, 207], "ζ = 1/2*": [12, 14, 34, 36, 57, 62, 67, 67, 69, 79, 91, 95, 96, 98, 101, 102, 109, 111, 114, 118, 119, 128, 129, 143, 168, 168, 178, 197, 201, 206], "ζ = 1": [18, 19, 24, 50, 58, 64, 66, 66, 67, 84, 92, 96, 96, 98, 99, 102, 108, 111, 114, 116, 121, 123, 129, 142, 168, 168, 178, 198, 201, 206]}, "(0, 0, ζ)": {"ζ = 0": [0, 0, 0, 46, 56, 66, 66, 67, 72, 75, 89, 94, 94, 101, 101, 101, 114, 115, 118, 118, 119, 124, 126, 135, 168, 168, 195, 198, 201, 204], "ζ = 1/2*": [32, 36, 46, 51, 58, 58, 64, 68, 80, 80, 87, 88, 92, 95, 103, 107, 109, 112, 115, 116, 117, 120, 133, 135, 172, 172, 194, 195, 198, 199], "ζ = 1": [18, 19, 24, 50, 58, 64, 66, 66, 67, 84, 92, 96, 96, 98, 99, 102, 108, 111, 114, 116, 121, 123, 129, 142, 168, 168, 178, 198, 201, 206]}}, "density_of_states": {"bin_width_cm-1": 20, "percent_of_modes": [1, 7, 12, 13, 14, 21, 11, 2, 7, 8, 4]}, "mean_frequency_cm-1": 107, "mean_frequency_by_element_cm-1": {"K": 104, "Mn": 157, "Te": 85}, "debye_temperature_of_the_mean_frequency_K": 205, "widest_gap_cm-1": 23, "branch_groups": [{"branches": 24, "range_cm-1": [0, 145], "kinetic_energy_percent": {"K": 49, "Te": 45}}, {"branches": 6, "range_cm-1": [168, 207], "kinetic_energy_percent": {"Mn": 75, "Te": 21}}], "zero_point_energy_meV_per_atom": 19.9, "vibrational_free_energy_meV_per_atom": {"50 K": 18, "100 K": 11, "200 K": -19, "298 K": -60, "600 K": -230, "1000 K": -516}, "vibrational_entropy_J_per_K_mol_atoms": {"50 K": 8.4, "100 K": 20.0, "200 K": 35.3, "298 K": 44.9, "600 K": 62.1, "1000 K": 74.8}, "isochoric_heat_capacity_J_per_K_mol_atoms": {"50 K": 12.8, "100 K": 20.1, "200 K": 23.5, "298 K": 24.3, "600 K": 24.8, "1000 K": 24.9}, "isochoric_specific_heat_at_298_K_J_per_g_K": 0.313, "mean_on_site_force_constant_N_per_m": {"K": 27, "Mn": 90, "Te": 71}, "rms_displacement_along_one_axis_at_298_K_Å": {"K": 0.167, "Mn": 0.136, "Te": 0.148}, "rms_displacement_along_one_axis_at_0_K_Å": {"K": 0.068, "Mn": 0.051, "Te": 0.047}, "rms_displacement_by_axis_at_298_K_Å": {"K": {"a": 0.175, "b": 0.17, "c": 0.157}, "Mn": {"a": 0.138, "b": 0.14, "c": 0.131}, "Te": {"a": 0.161, "b": 0.15, "c": 0.132}}}, "structure": {"cell": {"a": 7.399, "b": 14.101, "c": 6.797}, "sites": [["K", "8j", 0.1757, 0.357, 0], ["Mn", "4a", 0, 0, 0.25], ["Te", "8j", 0.201, 0.1089, 0]], "relaxed_in": "r²SCAN+rVV10", "starting_structure": "a measured one from the Crystallography Open Database"}, "ground_state": {"method": "r²SCAN+rVV10", "program": "dft", "energy_above_hull_meV_per_atom": 0, "magnetic_order": "antiferromagnetic"}, "notes_on_the_results": {"notes": ["The zone's boundary is listed only where a wave doubles the cell. The softest mode there has 67% of its kinetic energy on Te, 18% on K and 15% on Mn, and moves the atoms mostly along c.", "The forces are those of its calculated antiferromagnetic order at 0 K."]}, "run_times": {"this_property": ["r²SCAN+rVV10 single point (10 atoms, 4×4×4 k-mesh, spin-polarised): 47 s on 4 vCPUs (AMD EPYC).", "r²SCAN+rVV10 single point, 41 runs (spin-polarised): from 18 s (10 atoms, 4×4×4 k-mesh) to 47 s (20 atoms, 32 k-points) on 16 vCPUs (AMD EPYC), summing to 24 min.", "PBEsol+U single point (10 atoms, 32 k-points, spin-polarised): 12 s on 4 vCPUs (AMD EPYC).", "PBEsol+U relaxation (10 atoms, 32 k-points, spin-polarised, 6 steps): 34 s on 4 vCPUs (AMD EPYC).", "PBEsol+U relaxation (10 atoms, 135 k-points, spin-polarised, 2 steps): 14 s on 16 vCPUs (AMD EPYC).", "PBEsol+U single point with band energies (10 atoms, 135 k-points, bands at 61 k-points, spin-polarised): 21 s on 16 vCPUs (AMD EPYC).", "PBEsol+U single point with band energies (10 atoms, 135 k-points, bands at 24 k-points, spin-polarised): 49 s on 4 vCPUs (AMD EPYC).", "PBEsol+U DFPT permittivity and Born charges with their ground state (10 atoms, 48 k-points, further k-points of its own for the field's response, spin-polarised): 25 s on 16 vCPUs (AMD EPYC).", "phonopy, phonon spectrum and thermal properties from given force constants (10 atoms): 3 s on 4 vCPUs (AMD EPYC).", "phonopy, phonon density of states from given force constants (10 atoms): 3 s on 4 vCPUs (AMD EPYC).", "phonopy, phonon dispersion from given force constants (10 atoms): 2 s on 4 vCPUs (AMD EPYC).", "Together these used 6.8 vCPU-hours."]}}